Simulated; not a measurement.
{"formula": "Ba4P2O", "space_group": "I4mm", "property": "spin–orbit splittings at the band edges", "method": {"name": "r²SCAN with spin–orbit coupling", "program": "dft", "known_error": "In our tests on 11 semiconductors with no atom heavier than tellurium, r²SCAN's split-off energies were typically 5% under the measured ones (in Carrier and Wei, arXiv:cond-mat/0403409), while its gaps are usually too narrow, and its spin splittings have had only one test against measurement (Sakano et al., arXiv:1205.3005)."}, "notes": ["The bands, and so the gap, were made self-consistent with spin–orbit coupling, with no atom moved.", "Coordinates of k are in the reciprocal axes of the conventional cell."], "caution": "The crystal's structure or ground state is in some doubt; see the notes after the results.", "structure": {"cell": {"a": 5.062, "c": 17.093}, "sites": [["Ba", "2a", 0, 0, 0], ["Ba", "2a", 0, 0, 0.3576], ["Ba", "4b", 0, 0.5, 0.1752], ["P", "2a", 0, 0, 0.539], ["P", "2a", 0, 0, 0.8088], ["O", "2a", 0, 0, 0.1551]], "relaxed_in": "r²SCAN+rVV10", "starting_structure": "a guess, made by putting other elements into another crystal's structure, and relaxing or resizing it with learned potentials"}, "values": {"r²SCAN_gap_without_the_coupling_eV": 0.95, "r²SCAN_gap_with_the_coupling_eV": 0.93, "valence_top_at": "zone-boundary point k = (0, 0, 1)", "conduction_bottom_at": "zone-boundary point k = (0, 0, 1)", "valence_spin_splitting_meV": 0, "valence_spin_splitting_coefficient_α_eV_Å": "under 0.05", "conduction_spin_splitting_meV": 0, "conduction_spin_splitting_coefficient_α_eV_Å": "under 0.05"}, "ground_state": {"method": "r²SCAN+rVV10", "program": "dft", "energy_above_hull_meV_per_atom": 9, "magnetic_order": "none"}, "notes_on_the_results": {"notes": ["Without the coupling, neither edge is a threefold level that lies clear of the other bands, so no split-off energy is given.", "Spins at the valence edge: the band's two branches lie within 1 meV of each other. Near the zone-boundary point k = (0, 0, 1) they have no splitting that is linear in k, or one with a coefficient under 0.05 eV Å.", "Spins at the conduction edge: the band's two branches lie within 1 meV of each other. Near the zone-boundary point k = (0, 0, 1) they have no splitting that is linear in k, or one with a coefficient under 0.05 eV Å. The fit gives about 0.007, which is too small to be resolved here.", "The remaining notes are on the crystal's structure and ground state.", "The crystal lies 9 meV per atom above another structure of this formula, one from the Materials Project in space group Cmce.", "At its size, the gap in r²SCAN+rVV10 is typically 20 to 40% too narrow, by our tests, and can be under half the real one."]}, "run_times": {"this_property": ["r²SCAN single point, 2 runs (7 atoms): 5 s (75 k-points) and 9 s (243 k-points) on 4 vCPUs (AMD EPYC).", "r²SCAN single point with band energies, 2 runs (7 atoms, 75 k-points): 8 s (bands at 10 k-points) and 13 s (bands at 50 k-points) on 4 vCPUs (AMD EPYC).", "r²SCAN+SOC single point with band energies (7 atoms, 75 k-points, with a search for the band edges over many further k-points): 17 s on 16 vCPUs (AMD EPYC).", "Together these used 6.9 vCPU-minutes."]}}